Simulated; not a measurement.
{"formula": "WO3", "space_group": "Pbcn", "property": "relaxed structure and ground state", "method": {"name": "PBE", "program": "VASP 6.6.1", "in_general": "The crystal is relaxed with density functional theory in VASP, a plane-wave PAW code, using PBE, a GGA functional, with spin. DFT starts from a learned potential's guess (PET-MAD or PET-OMat) where that lies near the starting structure, and from the starting structure too where the guess goes far. A few collinear magnetic orders are tried wherever a moment survives, and the relaxation keeps the starting symmetry unless such an order lowers it. All this is at 0 K, for perfectly ordered crystals, without zero-point energy, spin–orbit coupling, a Hubbard U or long-range dispersion forces. VASP gives the energies, forces and stresses, and our own optimiser moves the atoms and the cell, with the stress corrected for the finite cutoff."}, "values": {"volume_Å3_per_atom": 14.33, "density_g_per_cm3": 6.72, "formation_energy_eV_per_atom": -2.165, "band_gap_eV": 1.31, "magnetic_order": "none"}, "structure": {"cell": {"a": 7.521, "b": 7.883, "c": 7.733}, "sites": [["W", "8d", 0.2492, 0.2207, 0.028], ["O", "8d", 0.0001, 0.2484, 0.9953], ["O", "8d", 0.245, 0.2465, 0.2586], ["O", "8d", 0.2484, 0.4963, 0.0121]], "relaxed_in": "PBE", "starting_structure": "a measured one from the Crystallography Open Database", "before_relaxation": {"space_group": "P2_1/c", "cell": {"a": 7.306, "b": 7.54, "c": 10.527, "beta": 133.06}, "sites": [["W", "4e", 0.0269, 0.0353, 0.2807], ["W", "4e", 0.4606, 0.5269, 0.7141], ["O", "4e", 0.0219, 0.2432, 0.7318], ["O", "4e", 0.2088, 0.016, 0.9944], ["O", "4e", 0.2219, 0.0383, 0.5046], ["O", "4e", 0.2813, 0.5364, 0.2839], ["O", "4e", 0.2919, 0.535, 0.7894], ["O", "4e", 0.4992, 0.7395, 0.2152]]}}, "measured": ["The calculation began from the structure of COD 2106382 (Loopstra and Rietveld, Acta Crystallographica B 25, 1420, 1969)."], "notes_on_the_results": {"notes": ["Relaxed WO₃: space group Pbcn, which is within 0.1 Å of space group Pbcm, 32 atoms in the primitive cell, 14.33 Å³ per atom, 6.72 g/cm³", "The crystal began in space group P2_1/c with 32 atoms in the primitive cell, and ended within 0.03 Å of this higher symmetry.", "Neighbours: W has 6 O at 1.77 to 2.18 Å [WO₆ octahedron, uneven bonds, angles 80 to 100°]. O1 has 2 W at 1.90 and 1.91 Å (178° apart). O2 has 2 W at 1.80 and 2.10 Å (178° apart). O3 has 2 W at 1.77 and 2.18 Å (173° apart). The shortest W–W distance is 3.81 Å.", "The strongest bonds, judged by their lengths, form a three-dimensional network, which would be layers without the W–O bonds of 2.18 Å or more.", "DFT ends in this structure both from the starting structure and from a learned potential's guess.", "Formation energy: −2.165 eV per atom, from bcc W (space group Im-3m) and O₂ molecules.", "Magnetism: no moments survive from a start with parallel spins.", "Band gap (PBE): 1.31 eV. Whether it is direct is left open, since the calculated cell is nearly 2 copies of a smaller one, whose bands it folds together."]}, "run_times": {"this_calculation": ["The learned potential PET-MAD, first guess at the structure, which DFT may not use (32 atoms): 19 s on 4 vCPUs (Intel Xeon).", "VASP, PBE single point, 2 runs (32 atoms, 16 k-points, spin-polarised, light settings): 83 to 98 s each on 32 vCPUs.", "The learned potential PET-OMat, finite-difference Hessian to precondition DFT's relaxation, 3 runs (32 atoms): 13 s each on 4 vCPUs (Intel Xeon), summing to 39 s.", "VASP, PBE relaxation, 3 runs (32 atoms): from 2.0 min (48 k-points, 2 steps) to 7.8 min (16 k-points, 10 steps) on 32 vCPUs, summing to 17 min.", "VASP, PBE single point with band energies (32 atoms, 3×3×3 k-mesh, bands at 81 k-points): 5.6 min on 32 vCPUs (AMD EPYC).", "Together these used 14 vCPU-hours."]}}